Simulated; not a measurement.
{"formula": "Sr3Ca2Sb3", "space_group": "P6_3/mcm", "property": "Bader charges", "method": {"name": "r²SCAN+rVV10, with Bader's analysis of the density", "program": "our DFT code", "known_error": "In our tests on over 100 crystals, our DFT code's and VASP's mean charges of an element differed by 0.01 e in the median, and by about 0.3 e at most, in perchlorates, where our DFT code's match a calculation with all the electrons."}, "notes": ["A Bader charge is not an oxidation state: in a salt it's usually smaller, and in an alloy it also counts how the atoms share the space.", "Our own script averages the atoms' charges, and gives any maximum of the density on a bond between two like atoms of a non-metal or metalloid to those atoms.", "Electrons between the atoms, as in an electride, count as an atom's unless the density has a maximum there.", "The values leave out spin–orbit coupling."], "caution": "The crystal's structure or ground state is in some doubt; see the notes after the results.", "structure": {"cell": {"a": 9.364, "c": 7.085}, "sites": [["Sr", "6g", 0.2536, 0, 0.25], ["Ca", "4d", "1/3", "2/3", 0], ["Sb", "6g", 0.6075, 0, 0.25]], "relaxed_in": "r²SCAN+rVV10", "starting_structure": "a calculated one from the Alexandria database"}, "values": {"mean_charges_e": {"Sr": 1.28, "Ca": 1.38, "Sb": -2.08}, "mean_basin_volumes_Å3": {"Sr": 23.2, "Ca": 16.0, "Sb": 53.0}, "electrons_outside_the_atoms_per_formula_unit": 0.35}, "ground_state": {"method": "r²SCAN+rVV10", "program": "our DFT code", "energy_above_hull_meV_per_atom": 15, "magnetic_order": "ferromagnetic", "kind_of_order_is_decided_in_this_method": false}, "notes_on_the_results": {"notes": ["The density has maxima away from the nuclei, whose 0.35 electrons per formula unit belong to no atom.", "The basins leave out 3% of the cell, where the density is under 0.001 electrons per bohr³ or belongs to no atom.", "The remaining notes are on the crystal's structure and ground state.", "The magnetic order is undecided, since a rougher run with opposed spins, which are slight within the atomic spheres, ended near or below parallel spins and wasn't followed up. DFT often gives a metal weak moments that the real one lacks, so this one's may not be real.", "The ground state's bands, in r²SCAN+rVV10, touch or overlap only slightly, and that functional can close a real gap."]}, "run_times": {"this_property": ["Our DFT code, r²SCAN+rVV10 single point with Bader charges (16 atoms, 189 k-points, spin-polarised): 52 s on 16 vCPUs (AMD EPYC)."]}}